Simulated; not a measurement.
{"material": "amorphous SiO₂/largely crystalline HfO₂ with an oxide layer of 75% Ta and 25% Ce", "family": "dipole layers between amorphous silica and largely crystalline hafnia", "design": {"dopant": "Ce", "codopant": "Ta", "share": 75}, "added_cations_1e14_per_cm2": {"Ce": 1.81, "Ta": 5.44}, "method": "Learned potentials made this structure. NEP89 quenched the two films, and PET-MAD relaxed them, and then, with every mass set to 25 u, melted the middle of the stack at 5000 K, held it at 3200 K for 4.5 ps, cooled it to 1400 K in 9 ps and then to 100 K, and relaxed it. r²SCAN at 500 eV (PAW, Γ point, dipole correction) then relaxed it for up to 12 steps, towards 0.12 eV/Å. Atoms tagged 0 stayed where the potentials put them, and those tagged 2 moved as one body. The undoped stacks' and crystalline oxides' values were calculated beforehand in the DFT code, with the same PAW files. A threshold shift is the vacuum step of a blank, which is the same stack with a layer of HfO₂, less this stack's.", "check_against_measurements": "This method missed its check: for six elements, differences between mean shifts were 0.32 V off, where 0.25 was allowed and predicting no change gives 0.44. That supports a large change's direction, and not its size. The other quantities are unchecked. No measured shift was compared for Ce.", "limits": "There is no silicon channel, gate metal or fixed charge, and the layer was put at the interface by hand. The potentials have no explicit long-range electrostatics. PET-MAD's energies favour large dipoles more than r²SCAN's do, so it probably exaggerates differences between layers. The slab's free faces can set its gap. The melt's height is fixed by an assumed volume for each oxide, which the added thickness mostly repeats.", "note": "This is one small glass. Its step scatters from glass to glass by 0.6 to 1.2 V, depending on the layer, so only the mean of many is a prediction. A state's shares are as the DFT code divides it among the atoms, and another division would give other shares.", "zero_of_the_shifts": "The blank only adds HfO₂ to HfO₂, which should shift nothing, yet its vacuum step lies 0.26 ± 0.05 V from that of the stack with no layer, for an unknown cause. So the zero of these shifts is unsure by about that much, and those from the blank were mostly more negative than the measured ones.", "threshold_shift_of_all_cells_V": {"mean": -0.377, "standard_error": 0.063, "cells": 125, "mean_from_the_stack_with_no_layer": -0.113}, "r2SCAN": {"vacuum_step_hafnia_less_silica_eV": -0.901, "slab_gap_eV": 1.44, "highest_filled_state_shares": {"O": 0.96, "Si": 0.0, "Hf": 0.04, "Ta": 0.0, "Ce": 0.0}, "lowest_empty_state_shares": {"O": 0.04, "Si": 0.0, "Hf": 0.0, "Ta": 0.0, "Ce": 0.96}, "threshold_shift_V": -0.05, "largest_force_left_eV_per_angstrom": 0.614, "dopants": {"Ce": {"effective_coordination_number": 4.45, "oxygen_bond_angstrom": 2.197, "share_of_its_oxygens_on_Si": 0.1, "share_of_its_oxygens_on_Hf": 0.4}, "Ta": {"effective_coordination_number": 4.54, "oxygen_bond_angstrom": 1.902, "share_of_its_oxygens_on_Si": 0.24, "share_of_its_oxygens_on_Hf": 0.48}}, "Si_O_Si_bridges": 43, "oxygens_on_one_Si": 10, "O_O_bonds": 0}, "structure_from_the_learned_potentials": {"cell_angstrom": [10.5, 10.5, 30.0], "elements": "O O O O Si O O Si O O O Si O O Si O O Si O O O O O O O O O O Si O Si O Si O O Si O Si O O O O Si O Si O O Si O O Si Si Si O O Si O O O O O Si Si O Si Si O Si Si Si O O O O O O O O O O Hf Hf Hf Hf Hf O Hf O O Hf Hf O O O O O O O O Hf O O O Hf Hf O Hf O O Hf Hf O Hf O O Hf O O O O O O Hf O O Hf Hf Hf O O Hf Hf Hf O Hf O O O O O O O O O Ta O O O Ta O Ce O Ta Ta O Ta O O O O O O O O O Ta O O O Ce O", "tags": "010000101011000010001100101101100111011101101010101010001111111000110110212121212221211122121222221122121221111222212111122112112111222211111221111111111111111111111111111", "positions_angstrom": [[1.927, 1.31, 7.805], [6.822, 6.648, 12.464], [3.949, 4.829, 6.034], [0.362, 1.265, 5.684], [1.901, 1.433, 6.172], [4.692, 8.739, 5.55], [9.02, 5.697, 11.516], [2.369, 4.428, 6.164], [4.273, 3.04, 13.236], [0.579, 6.617, 7.608], [1.081, 6.212, 12.23], [5.104, 3.157, 17.545], [9.398, 4.539, 7.385], [5.057, 4.369, 8.235], [8.849, 8.543, 6.23], [2.846, 0.21, 5.658], [1.158, 9.286, 12.112], [0.757, 1.27, 8.922], [10.086, 7.746, 5.508], [2.122, 8.178, 6.029], [9.298, 10.164, 12.602], [0.869, 1.378, 12.395], [7.41, 8.107, 5.597], [7.438, 3.297, 8.61], [5.307, 3.052, 10.554], [5.612, 6.641, 6.844], [4.84, 7.808, 9.539], [2.35, 8.132, 10.111], [5.364, 5.053, 6.804], [0.293, 3.866, 12.021], [4.25, 2.528, 11.69], [6.166, 9.104, 7.668], [8.04, 3.655, 7.133], [2.736, 2.854, 11.214], [0.275, 5.192, 9.721], [8.821, 8.513, 9.408], [9.86, 1.13, 8.117], [0.387, 10.421, 12.976], [4.543, 0.969, 11.998], [0.57, 2.478, 9.931], [2.357, 2.89, 5.61], [8.442, 10.012, 10.023], [7.573, 6.267, 11.076], [6.804, 4.389, 6.323], [1.146, 2.619, 11.43], [1.598, 4.3, 7.62], [4.253, 8.875, 11.824], [5.981, 8.136, 6.36], [6.694, 9.852, 11.99], [1.528, 5.65, 5.409], [5.197, 10.127, 11.444], [9.491, 1.085, 6.53], [6.121, 3.934, 9.423], [8.904, 10.156, 6.078], [3.611, 9.394, 7.856], [0.962, 7.053, 6.09], [2.024, 9.688, 17.167], [10.269, 8.185, 10.054], [7.746, 7.522, 10.082], [1.071, 10.442, 9.783], [6.706, 5.173, 10.27], [8.115, 0.008, 11.548], [3.772, 7.728, 10.75], [8.875, 8.168, 7.804], [4.966, 9.235, 8.747], [0.256, 5.11, 8.123], [3.672, 6.339, 11.512], [0.085, 5.355, 11.314], [3.306, 9.262, 6.256], [1.079, 9.009, 10.521], [5.234, 10.381, 9.825], [8.444, 2.309, 6.31], [2.593, 6.7, 24.529], [3.039, 2.881, 20.455], [2.589, 1.451, 24.532], [2.098, 8.314, 20.905], [6.091, 9.14, 24.587], [5.67, 2.76, 20.458], [4.338, 1.49, 22.577], [4.087, 8.392, 16.437], [9.592, 5.329, 23.057], [4.342, 2.743, 24.161], [0.842, 7.992, 24.159], [4.048, 10.366, 16.968], [7.84, 7.993, 24.159], [10.336, 8.853, 19.273], [1.219, 6.694, 20.418], [9.614, 1.697, 20.749], [7.84, 1.493, 22.577], [0.842, 2.742, 24.16], [7.676, 2.011, 20.459], [2.592, 9.14, 24.591], [3.991, 9.978, 19.023], [0.843, 4.214, 22.771], [0.837, 1.491, 22.575], [2.592, 3.892, 24.589], [9.59, 6.697, 24.529], [7.839, 6.742, 22.574], [1.47, 2.854, 15.563], [1.055, 2.073, 20.441], [6.09, 6.699, 24.529], [9.592, 3.888, 24.582], [2.445, 0.414, 20.919], [2.594, 0.079, 23.062], [7.68, 1.003, 17.034], [6.091, 1.45, 24.532], [6.091, 5.329, 23.058], [5.407, 7.536, 18.778], [9.77, 5.806, 20.966], [7.892, 6.183, 20.404], [4.281, 1.2, 20.275], [7.841, 9.466, 22.771], [6.091, 0.079, 23.062], [9.592, 9.137, 24.582], [6.092, 3.891, 24.586], [6.4, 9.24, 19.127], [4.339, 6.74, 22.572], [4.888, 4.575, 18.395], [4.674, 5.951, 13.969], [9.383, 10.442, 16.72], [8.13, 3.907, 19.629], [4.341, 4.213, 22.772], [4.341, 7.991, 24.159], [9.277, 2.465, 17.424], [7.696, 8.701, 17.56], [7.842, 2.743, 24.16], [1.875, 9.5, 19.341], [4.41, 4.408, 20.381], [4.341, 9.464, 22.773], [2.681, 5.444, 20.886], [4.873, 6.615, 17.14], [2.021, 7.658, 16.502], [9.593, 0.078, 23.06], [0.845, 9.465, 22.773], [2.592, 5.328, 23.059], [7.841, 4.215, 22.77], [3.066, 6.006, 16.703], [1.14, 0.949, 18.817], [5.998, 0.124, 20.849], [9.399, 2.783, 14.318], [8.921, 6.158, 18.507], [9.592, 1.446, 24.532], [0.84, 6.74, 22.575], [0.548, 3.792, 19.316], [6.687, 5.714, 14.141], [10.281, 4.881, 16.692], [0.678, 10.426, 14.529], [8.588, 5.676, 14.37], [7.784, 2.292, 13.667], [4.422, 3.612, 16.103], [10.489, 4.745, 14.672], [10.44, 7.707, 16.496], [3.252, 2.894, 14.873], [9.332, 7.992, 17.951], [4.268, 1.887, 18.155], [2.915, 6.151, 13.303], [6.619, 2.766, 17.261], [1.798, 7.384, 18.575], [7.743, 8.092, 20.075], [2.134, 7.358, 14.448], [7.888, 1.617, 11.861], [6.413, 6.254, 15.918], [7.228, 1.124, 14.926], [6.086, 5.417, 20.96], [5.976, 10.378, 17.244], [9.559, 4.093, 18.295], [3.48, 1.1, 15.413], [6.723, 3.837, 13.786], [7.665, 0.659, 19.029], [0.604, 0.94, 16.462], [2.285, 4.504, 13.95]]}, "structure_after_r2SCAN": {"cell_angstrom": [10.5, 10.5, 30.0], "elements": "O O O O Si O O Si O O O Si O O Si O O Si O O O O O O O O O O Si O Si O Si O O Si O Si O O O O Si O Si O O Si O O Si Si Si O O Si O O O O O Si Si O Si Si O Si Si Si O O O O O O O O O O Hf Hf Hf Hf Hf O Hf O O Hf Hf O O O O O O O O Hf O O O Hf Hf O Hf O O Hf Hf O Hf O O Hf O O O O O O Hf O O Hf Hf Hf O O Hf Hf Hf O Hf O O O O O O O O O Ta O O O Ta O Ce O Ta Ta O Ta O O O O O O O O O Ta O O O Ce O", "tags": "010000101011000010001100101101100111011101101010101010001111111000110110212121212221211122121222221122121221111222212111122112112111222211111221111111111111111111111111111", "positions_angstrom": [[1.927, 1.31, 7.805], [6.886, 6.735, 12.439], [3.949, 4.829, 6.034], [0.362, 1.265, 5.684], [1.901, 1.433, 6.172], [4.692, 8.739, 5.55], [9.047, 5.59, 11.552], [2.369, 4.428, 6.164], [3.983, 3.155, 13.084], [0.579, 6.617, 7.608], [1.043, 6.306, 12.251], [5.12, 3.568, 17.342], [9.398, 4.539, 7.385], [5.057, 4.369, 8.235], [8.849, 8.543, 6.23], [2.846, 0.21, 5.658], [1.153, 9.296, 12.098], [0.757, 1.27, 8.922], [10.086, 7.746, 5.508], [2.122, 8.178, 6.029], [9.305, 10.206, 12.572], [0.837, 1.395, 12.373], [7.41, 8.107, 5.597], [7.438, 3.297, 8.61], [5.29, 3.04, 10.521], [5.612, 6.641, 6.844], [4.865, 7.815, 9.546], [2.381, 8.187, 10.088], [5.364, 5.053, 6.804], [0.525, 3.908, 11.992], [4.221, 2.484, 11.615], [6.166, 9.104, 7.668], [8.04, 3.655, 7.133], [2.748, 2.548, 10.964], [0.294, 5.23, 9.721], [8.854, 8.471, 9.399], [9.86, 1.13, 8.117], [0.393, 10.437, 12.967], [4.754, 1.022, 12.086], [0.473, 2.491, 9.902], [2.357, 2.89, 5.61], [8.442, 9.95, 9.984], [7.62, 6.216, 11.081], [6.804, 4.389, 6.323], [1.168, 2.563, 11.352], [1.598, 4.3, 7.62], [4.253, 8.915, 11.82], [5.981, 8.136, 6.36], [6.735, 9.772, 11.96], [1.528, 5.65, 5.409], [5.248, 10.132, 11.454], [9.491, 1.085, 6.53], [6.121, 3.929, 9.418], [8.904, 10.156, 6.078], [3.611, 9.394, 7.856], [0.962, 7.053, 6.09], [2.17, 9.835, 17.12], [10.312, 8.177, 10.031], [7.831, 7.418, 10.045], [1.07, 10.468, 9.798], [6.719, 5.129, 10.312], [8.126, -0.022, 11.493], [3.785, 7.759, 10.746], [8.875, 8.168, 7.804], [4.966, 9.235, 8.747], [0.256, 5.11, 8.123], [3.625, 6.367, 11.489], [0.132, 5.366, 11.314], [3.306, 9.262, 6.256], [1.094, 9.026, 10.514], [5.217, 10.389, 9.833], [8.444, 2.309, 6.31], [2.775, 7.13, 24.376], [3.211, 3.218, 20.296], [2.771, 1.881, 24.379], [2.088, 8.602, 20.54], [6.273, 9.571, 24.434], [5.865, 3.094, 20.316], [4.52, 1.921, 22.424], [4.227, 8.644, 16.3], [9.774, 5.759, 22.904], [4.524, 3.174, 24.009], [1.024, 8.423, 24.006], [4.198, 10.585, 16.868], [8.022, 8.424, 24.006], [10.416, 9.813, 18.466], [1.307, 6.868, 20.283], [9.805, 1.771, 20.58], [8.023, 1.923, 22.424], [1.024, 3.173, 24.007], [7.853, 2.248, 20.274], [2.774, 9.571, 24.438], [4.059, 10.359, 18.893], [1.025, 4.645, 22.618], [1.019, 1.922, 22.422], [2.774, 4.322, 24.436], [9.772, 7.128, 24.376], [8.021, 7.173, 22.422], [1.311, 2.792, 15.323], [1.209, 2.459, 20.288], [6.272, 7.13, 24.376], [9.774, 4.319, 24.43], [2.568, 0.775, 20.77], [2.776, 0.509, 22.91], [7.575, 1.546, 16.704], [6.273, 1.881, 24.379], [6.273, 5.76, 22.905], [5.709, 7.916, 18.751], [9.885, 6.168, 20.808], [8.026, 6.632, 20.23], [4.456, 1.547, 20.101], [8.023, 9.896, 22.618], [6.273, 0.51, 22.909], [9.774, 9.568, 24.43], [6.274, 4.321, 24.433], [6.8, 9.61, 18.928], [4.521, 7.171, 22.419], [5.046, 4.937, 18.271], [4.632, 6.011, 13.901], [9.083, 10.996, 15.99], [8.309, 4.087, 19.482], [4.523, 4.644, 22.619], [4.523, 8.422, 24.006], [9.369, 2.915, 17.131], [7.938, 8.909, 17.397], [8.024, 3.174, 24.007], [1.894, 9.98, 19.192], [4.619, 4.715, 20.274], [4.523, 9.894, 22.62], [2.889, 5.79, 20.726], [5.038, 6.98, 17.177], [2.09, 7.9, 16.406], [9.775, 0.509, 22.907], [1.027, 9.896, 22.62], [2.774, 5.759, 22.906], [8.023, 4.646, 22.617], [3.152, 6.428, 17.081], [1.424, 1.465, 18.601], [6.276, 0.534, 20.639], [9.17, 2.799, 14.052], [8.894, 6.395, 18.325], [9.774, 1.877, 24.379], [1.022, 7.17, 22.422], [0.642, 4.179, 19.256], [6.601, 5.792, 14.072], [10.522, 5.283, 16.581], [0.817, 10.434, 14.491], [8.495, 5.577, 14.416], [7.552, 2.398, 13.358], [4.158, 3.945, 16.052], [10.355, 4.606, 14.663], [10.522, 8.194, 16.119], [3.124, 3.038, 14.801], [9.637, 8.235, 17.707], [4.523, 2.223, 18.046], [2.858, 6.292, 13.292], [6.612, 3.324, 16.803], [1.045, 7.488, 18.408], [8.154, 8.543, 19.944], [2.312, 7.628, 14.416], [7.819, 1.585, 11.627], [6.379, 6.396, 15.838], [6.843, 1.385, 14.664], [6.259, 5.809, 20.803], [6.137, 10.654, 17.075], [9.681, 4.47, 18.165], [3.552, 1.32, 15.39], [6.547, 3.985, 13.422], [7.828, 1.091, 18.674], [0.468, 0.924, 16.418], [2.188, 4.777, 14.158]]}, "run_times": ["melt and quench of 2 cells with the learned potential PET-MAD, 64 runs (171 atoms): 2,213 to 5,624 s each on 4 vCPUs (AMD EPYC, Intel Xeon).", "r²SCAN relaxation, 128 runs (171 atoms): 453 to 12,162 s each on 16 vCPUs (AMD EPYC, Intel Xeon).", "HSE06 single point, 4 runs (171 atoms): 829 to 1,451 s each on 16 vCPUs (Intel Xeon)."]}